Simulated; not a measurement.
{"formula": "TiO", "space_group": "P-62m", "property": "core-level binding energy in X-ray photoemission", "of": {"line": "O 1s"}, "method": {"name": "r²SCAN+U (U = 1.4 eV on Ti) without the valence electrons' spin–orbit coupling, with a core electron lifted to the Fermi level on one atom in a supercell of 72 atoms, and the valence electrons relaxed (ΔSCF)", "program": "dft", "known_error": "We have set no line with a U against a measurement. Without one, r²SCAN's own energies in crystals with a gap were usually too high, by up to 1.3 eV for a 1s line and 3.8 for others."}, "notes": ["The spins were started in the crystal's antiferromagnetic order.", "The energies are the calculation's own, with no measured line to set their scale. In the supercell, the DFT code's search for a lower state of the electrons was off. Satellites, vibrations and surfaces are left out.", "The remaining notes are on the crystal's structure and ground state.", "r²SCAN+U can choose the wrong magnetic order, or give one to a crystal that really has none.", "A U can give moments to a compound with one d electron that really has none, as it does the metal SrVO₃, and VO₂, whose ions really pair."], "caution": "Some of these results are doubtful; see the notes after them.", "values": {"binding_energy_from_the_fermi_level_eV": 531.61, "counted_from": "the Fermi level"}, "structure": {"cell": {"a": 5.009, "c": 2.893}, "sites": [["Ti", "1a", 0, 0, 0], ["Ti", "2d", "1/3", "2/3", 0.5], ["O", "3f", 0.3917, 0, 0]], "relaxed_in": "r²SCAN+U (U = 1.4 eV on Ti)", "starting_structure": "a calculated one from the Materials Project"}, "ground_state": {"method": "r²SCAN+U", "program": "dft", "energy_above_hull_meV_per_atom": 13, "magnetic_order": "antiferromagnetic"}, "notes_on_the_results": {"notes": ["A magnetic oxide or halide that has no gap here may be a false metal, whose orbitals can rearrange throughout the supercell once the hole lowers the symmetry, and so make the hole too cheap. A cell of 12 atoms gives the same cost within 0.2 eV, which shows no sign of such a rearrangement. It doesn't tell whether the real crystal has a gap.", "The remaining notes are on the crystal's structure and ground state.", "The lowest calculated mixture of competing phases rests on the fitted energy of Ti, with which that metal's compounds are usually off by 0.1 eV for each of its atoms, and seldom by over 0.3. Alloys and other metal-rich compounds of Ti are left out in r²SCAN+U, and one of them might lower the mixture.", "The crystal comes out as a metal with its U, which suits insulators: a U favours moments, and an order of charges or orbitals that would open a gap can be missed."]}, "run_times": {"this_property": ["r²SCAN+U single point, 2 runs (12 atoms, spin-polarised): 16 s (6×6×6 k-mesh) and 27 s (288 k-points) on 4 vCPUs (AMD EPYC).", "r²SCAN+U ΔSCF core-level binding energy from a ground state and a core-hole run, 2 runs (spin-polarised): 45 s (12 atoms, 6×6×6 k-mesh) and 13 min (72 atoms, 48 k-points) on 16 vCPUs (AMD EPYC).", "r²SCAN single point, 2 runs (12 atoms, 288 k-points, spin-polarised): 43 to 51 s each on 4 vCPUs (AMD EPYC).", "r²SCAN ΔSCF core-level binding energy from a ground state and a core-hole run (72 atoms, 48 k-points, spin-polarised): 14 min on 16 vCPUs (AMD EPYC).", "Together these used 7.3 vCPU-hours."]}}